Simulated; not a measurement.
{"reaction": "SrCp2 → SrCp + Cp", "what": "Loss of Cp from bis(cyclopentadienyl)strontium as a radical, in the gas", "ligands": {"Cp": "cyclopentadienyl"}, "about": "Each species is calculated as one uncharged molecule in vacuum, in its lowest form found, whatever its form in a real solid, liquid or vapour. Molecules are chosen to fill series, and some have never been made.", "series": ["Loss of Cp from MCp2 as a radical, in the gas", "Loss of X from SrX2 as a radical, in the gas"], "method": {"program": "The DFT code, in Gaussian basis sets, with all electrons and scalar relativity (X2C).", "structures": "Shapes, conformers and spins were searched with the learned potential OrbMol-v2. The lowest few of each spin were then relaxed in PBE0-D3(BJ), which also gave the harmonic vibrations. That used x2c-TZVPPall on C and H, and the energies' basis on other atoms.", "energies": "Single points on those structures, each with a search for lower electronic states, in x2c-TZVPPall (quadruple zeta from K on) with added diffuse functions, and with no counterpoise correction. Open shells are unrestricted, and so is a singlet where that lowers it. Each species has the spin that is lowest in ωB97M-V, which is the main method. ωB97M(2) is a double hybrid.", "CCSD(T)": "On restricted Hartree–Fock orbitals, in x2c-TZVPPall, plus MP2's change on going to x2c-QZVPPall with added diffuse functions. Hf to Hg instead have cc-pwCVTZ-PP and cc-pwCVQZ-PP, with core potentials. The valence is correlated, with any shells just under it, and the rest is frozen. It isn't extrapolated to a complete basis.", "thermal_terms": "An ideal gas at 1 bar, of rigid rotors with PBE0-D3(BJ)'s unscaled harmonic vibrations. The entropy of modes under about 100 cm⁻¹ is damped by Grimme's formula. Only one conformer counts, so entropies and free energies of floppy molecules are rough. All the methods share these terms, and the spin–orbit shift.", "charges_and_bond_orders": "Intrinsic charges and spin populations come from the DFT code's own form of intrinsic atomic orbitals, and bond orders are Wiberg–Mayer indices in similar orbitals.", "spin_orbit_coupling": "Its shift is that of self-consistent two-component PBE0, in a triple-zeta basis with spin–orbit core potentials on heavy atoms. A light degenerate radical has its first-order lowering instead, and a free F, Cl or Br atom has its hydride's shift plus that lowering (an atom's from the DFT code's built-in PBE atom)."}, "check_against_measurements": "This reaction counts as unchecked, as the check had too few cases like it. On 36 measured main-group bond enthalpies (nearly all to H, halogens or alkyls, and none of them to Ga or In), ωB97M-V is off by a mean of 10 kJ/mol (3.1%), and passes the marks that were set beforehand.", "check_of_the_search": "Of 139 random reactions that were searched again, with 2.5 times the effort and other random starts, 0 of 263 species and 2 of 32 saddles came out over 4 kJ/mol lower. The largest fall in a barrier was 41 kJ/mol (13%). The reaction enthalpies moved by a mean of 0.1 kJ/mol (0.04%). That leaves out 1 whose repeat hadn't ended.", "products_less_reactants": {"enthalpy_at_298_K_kJ_per_mol": {"ωB97M-V": 383.2, "PBE0-D3(BJ)": 364.1, "r²SCAN-D4": 360.2, "ωB97M(2)": 372.9, "CCSD(T)": 377.9}, "agreement": "The 5 values agree on its sign. They span 23 kJ/mol, or 6% of ωB97M-V's.", "its_parts_kJ_per_mol": {"ωB97M-V electronic energy": 393.4, "spin–orbit shift": 0.0, "PBE0-D3(BJ) zero-point energy": -11.3, "heating to 298 K": 1.1}, "PBE0-D3(BJ)_entropy_at_298_K_J_per_mol_K": 173, "ωB97M-V_Gibbs_energy_at_1_bar_kJ_per_mol": {"298 K": 332, "500 K": 295, "700 K": 259}, "D3(BJ)_dispersion's_part_of_PBE0's_value_kJ_per_mol": 8.7}, "the_broken_bond_in_PBE0-D3(BJ)": {"ligand": "Cp", "binds": "by 5 of its 5 possible donor atoms", "distances_Å": {"Sr–C": [2.783, 2.783, 2.783, 2.784, 2.784]}, "sum_of_those_bonds'_orders": 0.35, "ligand's_intrinsic_charge_e": -0.96, "ligand's_Bader_charge_e": -0.77, "electronic_energy_to_part_the_unrelaxed_fragments_kJ_per_mol": 392, "their_relaxation_afterwards_kJ_per_mol": {"the rest": 0, "the ligand": -18}}, "ceilings_on_the_rate": {"method": "A rough ceiling, as no path was searched: the equilibrium constant, times the rate at which the two products would rejoin if every collision of hard spheres 5 Å across did so, and at most kT/h. A barrier to rejoining, a change of spin or the need to line up makes the real rate lower, perhaps by powers of ten. It's the forward rate alone, in the high-pressure limit, so a small molecule at a reactor's pressure can be far slower, and a surface far faster. The rates aren't checked against measurements, and an error of 10 kJ/mol changes one 8-fold at 300 °C. The methods share their entropies, whose error can be tenfold too, and isn't in the spread.", "200 °C": {"log10_of_the_rate_per_s": {"PBE0-D3(BJ)": -21.2, "r²SCAN-D4": -20.8, "ωB97M(2)": -22.2, "CCSD(T)": -22.8}, "spread_across_methods_in_powers_of_ten": 2.5, "in_ωB97M-V": {"set_by": "the products' parting", "ΔH_kJ_per_mol": 382, "log10_of_the_prefactor_of_exp(−ΔH/RT)_per_s": 18.8}}, "300 °C": {"log10_of_the_rate_per_s": {"PBE0-D3(BJ)": -14.2, "r²SCAN-D4": -13.9, "ωB97M(2)": -15.0, "CCSD(T)": -15.5}, "spread_across_methods_in_powers_of_ten": 2.1, "in_ωB97M-V": {"set_by": "the products' parting", "ΔH_kJ_per_mol": 381, "log10_of_the_prefactor_of_exp(−ΔH/RT)_per_s": 18.8}}, "400 °C": {"log10_of_the_rate_per_s": {"PBE0-D3(BJ)": -9.3, "r²SCAN-D4": -9.0, "ωB97M(2)": -10.0, "CCSD(T)": -10.4}, "spread_across_methods_in_powers_of_ten": 1.8, "in_ωB97M-V": {"set_by": "the products' parting", "ΔH_kJ_per_mol": 380, "log10_of_the_prefactor_of_exp(−ΔH/RT)_per_s": 18.7}}}, "species": [{"species": "SrCp2", "name": "bis(cyclopentadienyl)strontium", "formula": "C10H10Sr", "spin": "singlet", "starts_relaxed": {"by the learned potential": 32, "by DFT, until clearly higher": 1}, "in_PBE0-D3(BJ)": {"bonds_to_the_centre": [{"ligand": "Cp", "count": 2, "binds": "by 5 of its 5 possible donor atoms", "distances_Å": {"Sr–C": [2.783, 2.783, 2.783, 2.784, 2.784]}, "sum_of_those_bonds'_orders": 0.35, "ligand's_intrinsic_charge_e": -0.96}], "angles_degrees": {"Cp–Sr–Cp": [178]}, "centre's_charge_e": {"intrinsic": 1.91, "Bader": 1.53}, "dipole_moment_D": 0.21, "highest_filled_level_eV": -6.09, "orbital_gap_eV": 5.17, "zero_point_energy_kJ_per_mol": 434.3, "entropy_at_298_K_J_per_mol_K": 426, "strongest_harmonic_infrared_bands_[cm⁻¹,km/mol]": [[276, 85], [770, 461], [1034, 97], [1160, 5], [3228, 41]], "atoms_Å": "Sr 0.000 0.000 0.000; C 2.584 0.719 -0.744; C 2.500 1.054 0.623; C 2.423 -0.145 1.362; C 2.460 -1.221 0.452; C 2.560 -0.688 -0.850; H 2.699 1.415 -1.563; H 2.539 2.053 1.036; H 2.394 -0.226 2.441; H 2.464 -2.271 0.710; H 2.653 -1.258 -1.764; C -2.542 -0.813 0.788; C -2.557 0.590 0.925; C -2.505 1.154 -0.366; C -2.458 0.100 -1.301; C -2.481 -1.117 -0.588; H -2.615 -1.531 1.594; H -2.646 1.137 1.854; H -2.548 2.209 -0.601; H -2.458 0.205 -2.378; H -2.500 -2.107 -1.021"}}, {"species": "SrCp", "name": "(cyclopentadienyl)strontium", "formula": "C5H5Sr", "spin": "doublet", "⟨S²⟩_in_ωB97M-V": 0.75, "starts_relaxed": {"by the learned potential": 24, "by DFT, until clearly higher": 1}, "in_PBE0-D3(BJ)": {"bonds_to_the_centre": [{"ligand": "Cp", "count": 1, "binds": "by 5 of its 5 possible donor atoms", "distances_Å": {"Sr–C": [2.757, 2.757, 2.757, 2.758, 2.758]}, "sum_of_those_bonds'_orders": 0.39, "ligand's_intrinsic_charge_e": -0.98}], "centre's_charge_e": {"intrinsic": 0.97, "Bader": 0.78}, "centre's_intrinsic_spin_population": 0.97, "dipole_moment_D": 1.12, "highest_filled_level_eV": -3.59, "orbital_gap_eV": 2.02, "zero_point_energy_kJ_per_mol": 217.7, "entropy_at_298_K_J_per_mol_K": 313, "strongest_harmonic_infrared_bands_[cm⁻¹,km/mol]": [[250, 30], [782, 266], [1035, 18], [1163, 6], [1480, 3]], "atoms_Å": "Sr 0.000 0.000 0.000; C -1.038 1.301 -2.198; C -0.313 0.215 -2.730; C 1.058 0.454 -2.506; C 1.180 1.687 -1.834; C -0.115 2.211 -1.644; H -2.110 1.430 -2.240; H -0.733 -0.634 -3.252; H 1.874 -0.179 -2.826; H 2.107 2.166 -1.549; H -0.355 3.161 -1.189"}}, {"species": "Cp", "name": "cyclopentadienyl radical", "formula": "C5H5", "smiles": "[CH]1C=CC=C1", "spin": "doublet", "⟨S²⟩_in_ωB97M-V": 0.767}], "run_times": ["search over shapes, conformers and spins, with the learned potential OrbMol-v2, 3 runs (10 to 21 atoms): 20 to 96 s each on 4 vCPUs (AMD EPYC).", "PBE0-D3(BJ) relaxations and vibrations, in the DFT code (21 atoms): 288 s on 8 vCPUs (AMD EPYC).", "single points in four functionals, with PBE0's charges and bond orders, in the DFT code (21 atoms): 220 s on 8 vCPUs (AMD EPYC).", "PBE0-D3(BJ) relaxations and vibrations, in the DFT code, 2 runs (10 to 11 atoms): 28 to 313 s each on 4 vCPUs (AMD EPYC).", "single points in four functionals, with PBE0's charges and bond orders, in the DFT code, 2 runs (10 to 11 atoms): 54 to 401 s each on 4 vCPUs (AMD EPYC).", "PBE0 single points without and with spin–orbit coupling, in the DFT code (21 atoms): 17 s on 8 vCPUs (AMD EPYC).", "CCSD(T) in a triple-zeta basis, and MP2 in a quadruple-zeta one, in the DFT code (21 atoms): 774 s on 32 vCPUs (AMD EPYC).", "PBE0 single points without and with spin–orbit coupling, in the DFT code, 2 runs (10 to 11 atoms): 14 to 81 s each on 4 vCPUs (AMD EPYC).", "CCSD(T) in a triple-zeta basis, and MP2 in a quadruple-zeta one, in the DFT code (11 atoms): 556 s on 16 vCPUs (AMD EPYC).", "CCSD(T) in a triple-zeta basis, and MP2 in a quadruple-zeta one, in the DFT code (10 atoms): 66 s on 8 vCPUs (AMD EPYC).", "PBE0-D3(BJ) single points of the two unrelaxed fragments, in the DFT code (11 atoms): 19 s on 8 vCPUs (AMD EPYC)."]}